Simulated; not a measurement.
{"formula": "C10H8CaF4O6", "space_group": "C2/c", "property": "refractive index and optical absorption", "method": {"name": "r²SCAN+rVV10 by independent particles, moved to HSE06's gap, without excitons, local fields, phonons or spin–orbit coupling", "program": "dft", "known_error": "In our tests on 54 crystals with direct gaps over 1.2 eV, it missed the refractive index measured below the gap by 3% on average, while Abbe numbers were about a quarter too high, and absorption near the edge was often only half the measured."}, "notes": ["Local fields, which are strong in a molecule or a molecular ion, would lower the index most along its bonds, and can halve the birefringence, though they hardly changed a carbonate's.", "Coordinates of k are in the reciprocal axes of the conventional cell.", "The remaining notes are on the crystal's structure and ground state.", "The gap in r²SCAN+rVV10 is typically 20 to 30% too narrow, by our tests."], "caution": "The crystal's structure or ground state is in some doubt; see the notes after the results.", "values": {"refractive_index_at_long_wavelengths": 1.57, "electronic_permittivity": 2.46, "refractive_index_at_589_nm": 1.6, "refractive_index_at_589_nm_by_polarisation": {"at 43° from c": 1.48, "along b": 1.64, "at 32° from a": 1.67}, "birefringence_at_long_wavelengths": 0.175, "birefringence_at_589_nm": 0.193, "abbe_number": 26, "onset_of_direct_absorption_at_1_per_μm_eV": 4.49, "onset_above_band_gap_eV": 0.0, "onset_of_direct_absorption_at_10_per_μm_eV": 4.57, "direct_absorption_at_589_nm_per_μm": 0, "efficiency_of_an_ideal_solar_cell_0.5_μm_thick_by_direct_absorption_percent": 0.0}, "structure": {"cell": {"a": 10.352, "b": 17.666, "c": 7.601, "beta": 100.83}, "sites": [["Ca", "4e", 0, 0.0305, 0.25], ["H", "8f", 0.1786, 0.1012, 0.5351], ["H", "8f", 0.1362, 0.4555, 0.5096], ["H", "8f", 0.126, 0.3596, 0.5783], ["H", "8f", 0.1792, 0.4317, 0.7402], ["C", "8f", 0.129, 0.2287, 1.0338], ["C", "8f", 0.1461, 0.0998, 0.8976], ["C", "8f", 0.179, 0.2999, 0.0833], ["C", "8f", 0.1993, 0.1772, 0.9499], ["C", "8f", 0.1818, 0.4123, 0.6048], ["O", "8f", 0.0922, 0.0638, 0.0066], ["O", "8f", 0.1564, 0.0743, 0.7469], ["O", "8f", 0.1841, 0.0992, 0.4078], ["F", "8f", 0.0094, 0.2114, 1.0626], ["F", "8f", 0.1056, 0.3474, 0.1592]], "relaxed_in": "r²SCAN+rVV10", "starting_structure": "a measured one from the Crystallography Open Database"}, "ground_state": {"method": "r²SCAN+rVV10", "program": "dft", "energy_above_hull_meV_per_atom": 318, "magnetic_order": "none"}, "notes_on_the_results": {"notes": ["Every transition is moved up by 0.92 eV, which makes the least direct gap 4.49 eV, as in HSE06. That is also its band gap.", "The transition across r²SCAN+rVV10's least direct gap, at the zone-boundary point k = (0, 1, 0), is weak: its Kane energy 2|p|²/m is 0.42 eV, as a mean over polarisations. The first transition at that point whose mean Kane energy is 1 eV or more lies 0.26 eV higher. But absorption is strong just above that gap, so the transition across the least direct gap doesn't describe the edge.", "Some polarisation reaches 1 per μm at 4.49 eV, and at 4.74 eV all of them do, a spread of 0.25 eV. The first polarisation lies at 24° from a and the last at 33° from c, 88° apart.", "Up to 11 eV, the mean ε₂, smoothed by 0.1 eV, has 6 peaks, of which the lowest in energy and the most prominent are 2.3 at 5.0 eV, 2.9 at 6.2 eV, 2.0 at 7.5 eV and 0.92 at 9.0 eV.", "The onsets share the error of HSE06's gap. In our tests on crystals other than halides to which it gave 4 to 6 eV, HSE06 missed 14 measured band gaps by 0.4 eV on average, nearly always too narrow, and 28 edges of absorption by as much, either way.", "The remaining notes are on the crystal's structure and ground state.", "The crystal's relaxation moved far from the starting structure.", "Its volume ends 8% smaller than in the measured structure from which it began."]}, "run_times": {"this_property": ["HSE06 single point with band energies (58 atoms, 12 k-points, bands at 3 k-points): 24 s on 32 vCPUs (AMD EPYC).", "r²SCAN+rVV10 single point with independent-particle optics (58 atoms, 24 k-points, 12-point k-mesh for the optics, 287 bands, k·p interpolation between the k-points): 39 s on 16 vCPUs (AMD EPYC).", "r²SCAN+rVV10 single point with independent-particle optics (58 atoms, 24 k-points, 1 k-point for the optics, 103 empty bands): 33 s on 16 vCPUs (AMD EPYC).", "Together these used 32 vCPU-minutes."]}}